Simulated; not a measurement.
{"material": "amorphous SiO₂/largely crystalline HfO₂ with an oxide layer of 75% Ca and 25% Ra", "family": "dipole layers between amorphous silica and largely crystalline hafnia", "design": {"dopant": "Ca", "codopant": "Ra", "share": 25}, "added_cations_1e14_per_cm2": {"Ca": 5.44, "Ra": 1.81}, "method": "Learned potentials made this structure. NEP89 quenched the two films, and PET-MAD relaxed them, and then, with every mass set to 25 u, melted the middle of the stack at 5000 K, held it at 3200 K for 4.5 ps, cooled it to 1400 K in 9 ps and then to 100 K, and relaxed it. r²SCAN at 500 eV (PAW, Γ point, dipole correction) then relaxed it for up to 12 steps, towards 0.12 eV/Å. Atoms tagged 0 stayed where the potentials put them, and those tagged 2 moved as one body. The undoped stacks' and crystalline oxides' values were calculated beforehand in the DFT code, with the same PAW files. A threshold shift is the vacuum step of a blank, which is the same stack with a layer of HfO₂, less this stack's.", "check_against_measurements": "This method missed its check: for six elements, differences between mean shifts were 0.32 V off, where 0.25 was allowed and predicting no change gives 0.44. That supports a large change's direction, and not its size. The other quantities are unchecked. No measured shift was compared for Ca. No measured shift was compared for Ra.", "limits": "There is no silicon channel, gate metal or fixed charge, and the layer was put at the interface by hand. The potentials have no explicit long-range electrostatics. PET-MAD's energies favour large dipoles more than r²SCAN's do, so it probably exaggerates differences between layers. The slab's free faces can set its gap. The melt's height is fixed by an assumed volume for each oxide, which the added thickness mostly repeats.", "note": "This is one small glass. Its step scatters from glass to glass by 0.6 to 1.2 V, depending on the layer, so only the mean of many is a prediction. A state's shares are as the DFT code divides it among the atoms, and another division would give other shares.", "zero_of_the_shifts": "The blank only adds HfO₂ to HfO₂, which should shift nothing, yet its vacuum step lies 0.26 ± 0.05 V from that of the stack with no layer, for an unknown cause. So the zero of these shifts is unsure by about that much, and those from the blank were mostly more negative than the measured ones.", "threshold_shift_of_all_cells_V": {"mean": -1.107, "standard_error": 0.083, "cells": 127, "mean_from_the_stack_with_no_layer": -0.846}, "r2SCAN": {"vacuum_step_hafnia_less_silica_eV": -0.664, "slab_gap_eV": 4.143, "highest_filled_state_shares": {"O": 0.95, "Si": 0.0, "Hf": 0.05, "Ca": 0.0, "Ra": 0.0}, "lowest_empty_state_shares": {"O": 0.55, "Si": 0.02, "Hf": 0.32, "Ca": 0.05, "Ra": 0.05}, "threshold_shift_V": -1.28, "largest_force_left_eV_per_angstrom": 0.063, "dopants": {"Ca": {"effective_coordination_number": 5.19, "oxygen_bond_angstrom": 2.344, "share_of_its_oxygens_on_Si": 0.58, "share_of_its_oxygens_on_Hf": 0.54}, "Ra": {"effective_coordination_number": 6.71, "oxygen_bond_angstrom": 2.841, "share_of_its_oxygens_on_Si": 0.4, "share_of_its_oxygens_on_Hf": 0.73}}, "Si_O_Si_bridges": 40, "oxygens_on_one_Si": 16, "O_O_bonds": 0}, "structure_from_the_learned_potentials": {"cell_angstrom": [10.5, 10.5, 29.0], "elements": "O O O O O Si Si O Si Si Si Si O O O O O O Si O O O Si O Si Si O Si Si O O O O O O Si O O O O Si O O O O Si Si Si O O O Si Si Si O O O O O O O Si O O O Si O O Si Si O O Hf Hf O Hf Hf O Hf O O O O O Hf O O O O Hf O O Hf Hf Hf Hf Hf O Hf O O Hf Hf O O O O O O O O Hf O O Hf O Hf O O O O O Hf O O Hf O O O O O Hf O O O O Hf O Hf O O O Hf O Ca Ca O Ca Ca O O O Ca O Ra O Ra O O Ca", "tags": "1110001010101101001111000100110001011100111010110101001111011100011100002121211222111211111221211111222121112222222222212111111221222111211212221111111111111111", "positions_angstrom": [[7.293, 0.823, 9.511], [0.854, 8.056, 9.14], [6.756, 10.407, 18.11], [3.056, 2.138, 5.314], [9.836, 2.84, 7.606], [6.588, 8.017, 8.563], [5.449, 0.262, 19.015], [6.633, 6.939, 7.359], [2.491, 8.227, 9.202], [5.746, 5.693, 6.871], [3.95, 0.34, 12.019], [9.728, 3.36, 6.052], [9.139, 9.866, 10.557], [2.552, 0.419, 11.181], [7.892, 8.933, 8.409], [0.124, 1.022, 12.014], [4.562, 0.267, 6.481], [6.863, 2.815, 7.546], [7.68, 6.638, 10.939], [5.689, 6.32, 13.66], [7.078, 1.992, 11.974], [6.517, 7.306, 9.995], [1.737, 2.535, 6.147], [1.404, 1.349, 7.223], [3.181, 6.99, 6.727], [0.128, 6.687, 9.698], [0.522, 5.616, 8.556], [4.098, 9.515, 7.348], [9.812, 10.064, 12.01], [4.243, 9.691, 13.063], [2.936, 9.624, 8.499], [5.341, 8.984, 8.237], [10.031, 4.957, 6.177], [0.447, 8.917, 12.155], [1.696, 6.51, 6.325], [1.364, 1.515, 11.072], [2.776, 8.189, 10.814], [7.661, 7.687, 12.255], [3.284, 7.019, 8.361], [5.412, 4.876, 8.232], [7.018, 7.199, 13.673], [0.684, 1.72, 9.651], [0.873, 6.449, 11.169], [1.871, 3.975, 6.916], [4.065, 1.779, 12.833], [6.883, 3.196, 5.952], [8.686, 4.871, 14.774], [2.923, 2.919, 13.006], [3.531, 8.483, 6.225], [9.848, 4.527, 13.732], [0.426, 2.668, 5.192], [1.582, 7.785, 11.867], [5.512, 3.273, 8.347], [0.095, 1.511, 8.179], [9.069, 6.795, 10.055], [7.399, 5.182, 11.452], [6.626, 8.54, 14.571], [3.594, 4.352, 13.058], [6.562, 4.777, 5.822], [5.256, 0.392, 11.026], [8.834, 10.257, 13.239], [8.436, 10.242, 9.15], [9.449, 0.382, 8.081], [4.343, 6.039, 6.146], [8.344, 2.953, 5.344], [6.358, 1.54, 10.607], [5.591, 2.8, 9.899], [1.932, 2.907, 11.653], [0.892, 5.282, 7.017], [4.426, 1.811, 6.105], [4.299, 2.592, 7.528], [5.72, 2.302, 5.256], [7.461, 1.82, 23.378], [0.714, 3.021, 19.744], [2.208, 0.677, 23.798], [0.554, 8.055, 19.557], [3.96, 1.827, 23.378], [5.325, 7.26, 18.906], [9.234, 0.134, 18.482], [2.205, 5.93, 23.806], [0.458, 3.08, 21.799], [9.208, 8.37, 23.747], [5.59, 9.668, 20.206], [1.611, 4.914, 15.707], [3.957, 3.426, 19.594], [5.713, 0.676, 23.801], [7.614, 5.291, 18.692], [7.471, 3.751, 14.606], [2.201, 4.334, 20.217], [7.288, 3.418, 19.343], [0.262, 1.162, 19.2], [0.456, 5.606, 21.991], [3.956, 7.08, 23.376], [2.041, 0.343, 18.388], [9.209, 9.738, 22.269], [2.321, 5.874, 17.334], [7.152, 9.49, 16.364], [9.341, 3.956, 19.969], [9.575, 5.38, 18.287], [9.046, 4.93, 16.346], [9.206, 5.928, 23.809], [0.457, 1.823, 23.379], [5.709, 9.741, 22.273], [5.44, 1.822, 19.397], [5.708, 5.932, 23.805], [2.132, 9.53, 20.113], [6.689, 0.846, 15.341], [5.665, 4.332, 20.179], [7.46, 0.355, 21.981], [5.707, 3.119, 23.753], [9.209, 3.115, 23.761], [2.207, 9.744, 22.269], [2.205, 8.372, 23.742], [0.457, 8.332, 21.789], [7.459, 7.077, 23.378], [0.457, 0.358, 21.983], [9.208, 4.487, 22.286], [7.467, 3.078, 21.8], [5.704, 8.373, 23.748], [2.59, 1.939, 19.424], [3.959, 8.332, 21.79], [9.614, 6.731, 19.787], [0.926, 2.984, 15.961], [6.51, 3.322, 17.405], [2.378, 7.093, 19.211], [7.727, 2.261, 16.254], [0.489, 9.441, 17.987], [7.463, 8.327, 21.791], [3.957, 5.605, 21.993], [3.678, 4.499, 17.934], [3.961, 0.358, 21.985], [5.708, 4.493, 22.283], [2.21, 3.118, 23.753], [8.193, 6.43, 14.504], [0.597, 3.936, 17.936], [3.392, 7.096, 16.302], [0.456, 7.079, 23.375], [7.894, 7.919, 17.217], [3.941, 8.291, 19.678], [9.207, 0.672, 23.799], [9.204, 9.429, 20.037], [7.46, 5.604, 21.992], [2.205, 4.491, 22.282], [3.96, 3.08, 21.796], [5.874, 4.187, 12.658], [1.454, 5.184, 13.43], [8.431, 1.988, 18.26], [4.032, 7.786, 14.228], [7.472, 7.587, 19.628], [9.62, 2.345, 15.466], [2.06, 7.344, 13.32], [8.898, 10.364, 16.471], [9.094, 2.406, 13.165], [0.437, 6.78, 17.607], [5.834, 5.768, 16.796], [1.743, 1.354, 16.725], [10.358, 8.276, 15.523], [4.062, 10.124, 18.329], [1.84, 2.684, 14.176], [6.577, 10.461, 13.225]]}, "structure_after_r2SCAN": {"cell_angstrom": [10.5, 10.5, 29.0], "elements": "O O O O O Si Si O Si Si Si Si O O O O O O Si O O O Si O Si Si O Si Si O O O O O O Si O O O O Si O O O O Si Si Si O O O Si Si Si O O O O O O O Si O O O Si O O Si Si O O Hf Hf O Hf Hf O Hf O O O O O Hf O O O O Hf O O Hf Hf Hf Hf Hf O Hf O O Hf Hf O O O O O O O O Hf O O Hf O Hf O O O O O Hf O O Hf O O O O O Hf O O O O Hf O Hf O O O Hf O Ca Ca O Ca Ca O O O Ca O Ra O Ra O O Ca", "tags": "1110001010101101001111000100110001011100111010110101001111011100011100002121211222111211111221211111222121112222222222212111111221222111211212221111111111111111", "positions_angstrom": [[7.363, 0.819, 9.558], [0.852, 8.06, 9.124], [6.938, 10.367, 18.037], [3.056, 2.138, 5.314], [9.836, 2.84, 7.606], [6.588, 8.017, 8.563], [5.656, 0.211, 18.975], [6.633, 6.939, 7.359], [2.486, 8.223, 9.199], [5.746, 5.693, 6.871], [3.987, 0.21, 11.965], [9.728, 3.36, 6.052], [9.247, 9.806, 10.519], [2.598, 0.342, 11.112], [7.892, 8.933, 8.409], [0.211, 0.968, 11.994], [4.562, 0.267, 6.481], [6.863, 2.815, 7.546], [7.688, 6.596, 10.896], [5.86, 6.216, 13.682], [7.064, 1.969, 11.996], [6.51, 7.305, 9.992], [1.737, 2.535, 6.147], [1.404, 1.349, 7.223], [3.181, 6.99, 6.727], [0.119, 6.693, 9.683], [0.522, 5.616, 8.556], [4.098, 9.515, 7.348], [9.875, 10.026, 11.989], [4.291, 9.52, 12.96], [2.936, 9.624, 8.499], [5.341, 8.984, 8.237], [10.031, 4.957, 6.177], [0.489, 8.865, 12.208], [1.696, 6.51, 6.325], [1.437, 1.474, 11.041], [2.777, 8.137, 10.802], [7.733, 7.612, 12.222], [3.284, 7.019, 8.361], [5.412, 4.876, 8.232], [7.174, 7.122, 13.675], [0.709, 1.73, 9.644], [0.852, 6.429, 11.146], [1.871, 3.975, 6.916], [4.104, 1.591, 12.865], [6.883, 3.196, 5.952], [8.861, 4.793, 14.758], [3.036, 2.799, 13.006], [3.531, 8.483, 6.225], [9.973, 4.389, 13.678], [0.426, 2.668, 5.192], [1.6, 7.722, 11.87], [5.512, 3.273, 8.347], [0.095, 1.511, 8.179], [9.055, 6.787, 9.984], [7.417, 5.123, 11.353], [6.763, 8.459, 14.556], [3.754, 4.209, 13.076], [6.562, 4.777, 5.822], [5.293, 0.332, 10.98], [8.856, 10.26, 13.174], [8.471, 10.218, 9.164], [9.449, 0.382, 8.081], [4.343, 6.039, 6.146], [8.344, 2.953, 5.344], [6.372, 1.516, 10.617], [5.594, 2.758, 9.883], [2.07, 2.833, 11.628], [0.892, 5.282, 7.017], [4.426, 1.811, 6.105], [4.299, 2.592, 7.528], [5.72, 2.302, 5.256], [7.695, 1.762, 23.344], [0.947, 2.964, 19.722], [2.442, 0.618, 23.763], [0.781, 8.002, 19.499], [4.195, 1.769, 23.344], [5.534, 7.205, 18.881], [9.482, 0.057, 18.428], [2.44, 5.872, 23.771], [0.692, 3.022, 21.765], [9.442, 8.312, 23.713], [5.816, 9.625, 20.168], [1.79, 4.866, 15.66], [4.18, 3.386, 19.544], [5.947, 0.618, 23.767], [7.842, 5.238, 18.668], [7.628, 3.689, 14.633], [2.432, 4.286, 20.182], [7.509, 3.372, 19.321], [0.485, 1.111, 19.163], [0.69, 5.547, 21.957], [4.19, 7.022, 23.341], [2.263, 0.312, 18.358], [9.443, 9.68, 22.235], [2.527, 5.823, 17.3], [7.352, 9.404, 16.333], [9.575, 3.901, 19.941], [9.79, 5.336, 18.267], [9.298, 4.871, 16.307], [9.44, 5.87, 23.774], [0.692, 1.765, 23.344], [5.944, 9.683, 22.238], [5.65, 1.763, 19.379], [5.942, 5.874, 23.771], [2.347, 9.482, 20.072], [6.839, 0.768, 15.31], [5.887, 4.274, 20.151], [7.695, 0.297, 21.946], [5.942, 3.06, 23.718], [9.443, 3.057, 23.727], [2.442, 9.686, 22.235], [2.439, 8.313, 23.707], [0.692, 8.273, 21.754], [7.693, 7.019, 23.343], [0.692, 0.3, 21.949], [9.442, 4.429, 22.252], [7.702, 3.02, 21.765], [5.939, 8.314, 23.713], [2.811, 1.898, 19.4], [4.193, 8.274, 21.755], [9.842, 6.681, 19.769], [1.076, 2.955, 15.971], [6.721, 3.243, 17.408], [2.605, 7.041, 19.178], [7.899, 2.13, 16.29], [0.727, 9.401, 17.922], [7.697, 8.269, 21.757], [4.191, 5.546, 21.958], [3.888, 4.442, 17.88], [4.196, 0.3, 21.951], [5.942, 4.434, 22.249], [2.444, 3.059, 23.719], [8.39, 6.359, 14.452], [0.825, 3.899, 17.923], [3.524, 7.089, 16.254], [0.691, 7.021, 23.341], [8.133, 7.873, 17.202], [4.165, 8.24, 19.641], [9.441, 0.613, 23.765], [9.44, 9.374, 19.989], [7.694, 5.546, 21.957], [2.44, 4.432, 22.248], [4.194, 3.022, 21.762], [6.026, 4.119, 12.714], [1.568, 5.051, 13.4], [8.645, 1.903, 18.269], [4.144, 7.628, 14.163], [7.685, 7.504, 19.601], [9.781, 2.266, 15.49], [2.118, 7.232, 13.292], [9.072, 10.319, 16.422], [9.154, 2.266, 13.224], [0.657, 6.735, 17.597], [6.093, 5.692, 16.735], [1.984, 1.37, 16.713], [10.646, 8.213, 15.49], [4.272, 10.085, 18.283], [1.918, 2.614, 14.144], [6.585, 10.414, 13.248]]}, "run_times": ["melt and quench of 2 cells with the learned potential PET-MAD, 64 runs (160 atoms): 3,443 to 6,582 s each on 4 vCPUs (AMD EPYC, Intel Xeon).", "r²SCAN relaxation, 127 runs (160 atoms): 231 to 2,718 s each on 16 vCPUs (AMD EPYC, Intel Xeon).", "HSE06 single point, 4 runs (160 atoms): 812 to 946 s each on 16 vCPUs (Intel Xeon)."]}